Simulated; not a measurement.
{"formula": "ZrTiPd2", "space_group": "P2_1/m", "property": "relaxed structure and formation energy", "method": {"name": "r²SCAN", "program": "dft", "known_error": "On alloys and other crystals with few anions or none in our tests, it missed measured formation enthalpies by 0.05 eV per atom and volumes by 1.5% on average. Its competing phases and elements may have used any of our builds. Put on one zero, their energies agreed within 0.13 meV per atom in nine of ten, but about one magnetic run in fifty ended in another state."}, "notes": ["A learned potential took the relaxation's first steps, and DFT finished it. No distortion of lower symmetry was looked for, except any that an order of spins or orbitals brings, so the crystal may be unstable against one.", "The hull is built from a list of measured and predicted phases of these elements, in the same method. Most of those were relaxed by a learned potential and then loosely by DFT, which in a few left the potential's cell as it was.", "In our tests the cohesive energies of 22 transition metals missed by 0.4 eV per atom on average, and a compound carries its elements' errors in proportion.", "The states at the Fermi level are averaged over about 0.1 eV.", "A label such as Pd1 counts that element's sites, in the structure's order.", "The formation energy is relative to ω-Zr (lower in r²SCAN than its usual form), ω-Ti (lower in r²SCAN than its usual form) and fcc Pd (ferromagnetic in r²SCAN, unlike the real metal; the moments lower that metal by about 10 meV per Pd atom).", "Our list of phases has no other structure of this formula, so none was compared.", "r²SCAN can give a metal moments that are too large, or that the real one lacks, and can choose the wrong order."], "values": {"formation_energy_eV_per_atom": -0.59, "energy_above_hull_meV_per_atom": 53, "cohesive_energy_eV_per_atom": 5.23, "band_gap_eV": 0.0, "states_at_fermi_level_per_eV_per_atom": 0.76, "unenhanced_sommerfeld_coefficient_mJ_per_K2_per_mol_of_atoms": 1.8, "density_g_per_cm3": 8.59, "volume_Å3_per_atom": 17.02, "magnetic_order": "antiferromagnetic", "kind_of_order_is_decided_in_this_method": true, "net_moment_μB_per_formula_unit": 0.0, "dimensions_of_bonding": 3, "is_polar": false, "nearest_neighbours_Å": {"Ti–Pd": 2.71, "Zr–Pd": 2.8}, "neighbours": {"Zr": "8 Pd at 2.80 to 3.19 Å and 4 Ti (1 at 2.89, 1 at 2.92 and 2 at 3.16 Å) [anticuboctahedron]", "Ti": "8 Pd (7 at 2.71 to 2.82 and 1 at 3.34 Å) and 4 Zr (1 at 2.89, 1 at 2.92 and 2 at 3.16 Å)", "Pd1": "4 Ti (1 at 2.71, 2 at 2.82 and 1 at 3.34 Å), 4 Zr (2 at 2.80, 1 at 2.81 and 1 at 2.84 Å) and 4 Pd (1 at 2.81, 2 at 2.96 and 1 at 3.00 Å) [anticuboctahedron]", "Pd2": "4 Ti (2 at 2.72, 1 at 2.81 and 1 at 2.82 Å), 4 Pd (1 at 2.81, 2 at 2.96 and 1 at 3.00 Å) and 4 Zr (3 at 2.86 and 1 at 3.19 Å) [anticuboctahedron]"}, "shortest_distances_of_other_pairs_Å": {"Ti–Ti": 3.74, "Zr–Zr": 3.8}, "lowest_mixture_of_other_formulas": [{"formula": "Zr7Pd10", "space_group": "Cmce", "share_of_atoms": 0.58, "formation_energy_eV_per_atom": -0.75, "structure_is_by_analogy": true}, {"formula": "Ti2Pd", "space_group": "I4/mmm", "share_of_atoms": 0.375, "formation_energy_eV_per_atom": -0.453, "structure_is_from": "the Materials Project"}, {"formula": "ZrPd3", "space_group": "P6_3/mmc", "share_of_atoms": 0.045, "formation_energy_eV_per_atom": -0.847, "structure_is_from": "the Materials Project"}], "energy_above_that_mixture_meV_per_atom": 53}, "structure": {"cell": {"a": 5.613, "b": 4.65, "c": 5.813, "beta": 116.18}, "sites": [["Zr", "2e", 0.2012, 0.25, 0.3819], ["Ti", "2e", 0.2097, 0.25, 0.8876], ["Pd", "2e", 0.6758, 0.25, 0.3207], ["Pd", "2e", 0.6874, 0.25, 0.8415]], "relaxed_in": "r²SCAN", "before_relaxation": {"source": "a calculated one from the Alexandria database", "space_group": "Cmcm", "cell": {"a": 5.805, "b": 10.122, "c": 4.688}, "sites": [["Zr", "4c", 0, 0.1535, 0.25], ["Ti", "4c", 0, 0.638, 0.25], ["Pd", "8g", 0.2442, 0.4075, 0.25]]}}, "notes_on_the_results": {"notes": ["The crystal's relaxation began in space group Cmcm with 8 atoms in the primitive cell, and didn't keep that symmetry."]}, "run_times": {"relaxation_and_ground_state": ["The learned potential PET-MAD, first guess at the structure, which DFT may not use (8 atoms): 11 s on 4 vCPUs (AMD EPYC).", "r²SCAN single point, 7 runs (8 atoms): from 8 s (72 k-points, spin-polarised) to 22 s (288 k-points, spin-polarised, light settings) on 4 vCPUs (AMD EPYC), summing to 1.9 min.", "r²SCAN single point, 14 runs (spin-polarised): from 10 s (8 atoms, 720 k-points) to 57 s (16 atoms, 384 k-points) on 16 vCPUs, summing to 5.0 min.", "r²SCAN relaxation, 4 runs (spin-polarised): from 32 s (8 atoms, 300 k-points, 6 steps) to 45 s (16 atoms, 144 k-points, 6 steps) on 16 vCPUs, summing to 2.6 min.", "r²SCAN single point with band energies (16 atoms, 384 k-points, bands at 255 k-points, spin-polarised): 2.2 min on 16 vCPUs (AMD EPYC).", "Together these used 2.8 vCPU-hours."]}}